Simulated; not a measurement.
{"formula": "MnOF2", "space_group": "P2_1/c", "property": "surface energy and band edges", "of": {"face": "(1 0 0)", "terminations": ["F, with Mn at 0.43 Å beneath it as cut", "O, with O at 0.84 Å beneath it as cut"]}, "method": {"name": "r²SCAN on a slab, with HSE06 for the band edges that are marked so", "program": "dft", "known_error": "Magnets with a gap are untested, and on ten faces of other crystals ionisation energies were on average 0.8 eV too low in r²SCAN and 0.4 eV off in HSE06, and up to 1.7 and 1.1 too low."}, "notes": ["The slab was started in the crystal's magnetic order, and no other was tried at the face.", "The band edges are the crystal's own, and leave out the face's states in the gap, which either side may hold.", "The moments are sizes, for each element's outermost atoms, however deep those lie. Each is within a sphere whose radius is about 0.4 of its atom's shortest bond, so a change in that bond at the face changes the value by that alone.", "The cut breaks 7.1 Mn–O (1.99 Å) bonds per nm², for the two new faces together.", "The slab's two sides differ, so its energy and stress are their means, and any pair of numbers is in the order of the terminations.", "The slab's atoms weren't shaken in DFT, so any distortion that orders the orbitals at the face may have been missed. In our tests with a U on six faces whose ions have a choice of orbitals, shaking lowered two surface energies, by 12 and 23%.", "The slab is bare and stoichiometric. A learned potential (PET-OMat) chose its cut and starting positions, from which r²SCAN relaxed it, with its middle held. A reconstruction may have been missed.", "The remaining notes are on the crystal's structure and ground state.", "r²SCAN can choose the wrong magnetic order, or give one to a crystal that really has none."], "caution": "Some of these results are doubtful; see the notes after them.", "values": {"mean_surface_energy_J_per_m2": 0.27, "ionisation_energy_eV": [5.77, 6.52], "electron_affinity_eV": [5.05, 5.8], "ionisation_energy_hse06_eV": [6.68, 6.82], "electron_affinity_hse06_eV": [5.09, 5.23], "filled_surface_states_above_valence_top_eV": 0.18, "mean_tensile_surface_stress_averaged_over_directions_N_per_m": 0.2, "outer_atoms_move_out_from_slab_middle_A": [{"F": 0.3}, {"O": 0.05}], "moment_within_spheres_of_topmost_atoms_μB": [{"Mn": 4.07, "O": 0.39}, {"Mn": 3.8, "O": 0.53}], "their_moment_within_spheres_in_the_crystal_μB": [{"Mn": 3.8, "O": 0.39}, {"Mn": 3.8, "O": 0.39}]}, "structure": {"cell": {"a": 7.455, "b": 4.837, "c": 5.784, "beta": 102.11}, "sites": [["Mn", "4e", 0.182, 0.0148, 0.3897], ["O", "4e", 0.4423, 0.5957, 1.003], ["F", "4e", 0.0845, 0.6601, 0.1789], ["F", "4e", 0.2415, 0.1536, 0.0964]], "relaxed_in": "r²SCAN", "starting_structure": "a calculated one from the Alexandria database", "slab": {"atoms": 48, "thickness_A": 21.9, "surface_cell": {"a": 4.84, "b": 5.78, "gamma": 90.0}}}, "ground_state": {"method": "r²SCAN", "program": "dft", "energy_above_hull_meV_per_atom": 238, "magnetic_order": "antiferromagnetic"}, "notes_on_the_results": {"notes": ["HSE06 changes the step in potential across the face by 0.4 eV, far more than usual, so its band edges are less sure.", "In r²SCAN+U (U = 1.7 eV on Mn) the crystal has a gap of 0.22 eV. Here it's relaxed and cut without the U, which our slabs keep only for closed shells, or for magnets with a clear gap. The slab's d or f electrons may still have settled in other orbitals than the crystal's, which isn't checked directly.", "Another cut of this face gives 0.28 J/m².", "The remaining notes are on the crystal's structure and ground state.", "Without a U, the gap in r²SCAN of a compound with moments on an open d shell can be several times too narrow."]}, "run_times": {"this_property": ["The learned potential PET-OMat, first guess at the structure, which DFT may not use (16 atoms): 12 s on 4 vCPUs (Intel Xeon).", "The learned potential PET-OMat, screening and relaxations of candidate slabs, 3 runs: from 89 s (at most 96 atoms, 1 face) to 8.1 min (at most 96 atoms, 14 faces) on 16 vCPUs (Intel Xeon), summing to 13 min.", "r²SCAN single point, 12 runs (spin-polarised): from 14 s (16 atoms, 150 k-points) to 2.0 min (96 atoms, 16 k-points, cell with vacuum) on 16 vCPUs (AMD EPYC), summing to 8.4 min.", "r²SCAN relaxation in a fixed cell, 6 runs (spin-polarised, cell with vacuum): from 50 s (32 atoms, 20 k-points, 6 steps) to 2.6 min (64 atoms, 9 k-points, 14 steps) on 16 vCPUs (AMD EPYC), summing to 9.9 min.", "r²SCAN single point with band energies, 4 runs (spin-polarised): from 7 s (16 atoms, 80 k-points, bands at 1 k-point) to 3.0 min (96 atoms, 16 k-points, bands at 20 k-points, cell with vacuum) on 16 vCPUs (AMD EPYC), summing to 7.6 min.", "r²SCAN single point with band energies (16 atoms, 36 k-points, bands at 1 k-point, spin-polarised): 13 s on 4 vCPUs (AMD EPYC).", "HSE06 single point with band energies (16 atoms, 36 k-points, bands at 6 k-points, spin-polarised): 42 s on 16 vCPUs (AMD EPYC).", "HSE06 single point, 3 runs (spin-polarised, cell with vacuum): from 94 s (32 atoms, 12 k-points) to 3.6 min (64 atoms, 6 k-points) on 16 vCPUs (AMD EPYC), summing to 7.0 min.", "Together these used 13 vCPU-hours.", "These runs were for 3 cuts of its faces together."]}}